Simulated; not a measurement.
{"series": "HBr* → Br* + H* on tetragonal WSi₂(112)", "what_changes": "the layer that covers the face", "about": "These values are gathered from the members' own records, and the series may have further members that aren't given here. A pair of members is compared in the methods that have both. The methods disagree on it if two put it in opposite orders, each by more than any stated margin, and it's otherwise too close to tell if one is within that margin. Signs are counted likewise. A percentage is null where the mean size is within the margin. Agreement between methods doesn't show that they're right.", "quantities": [{"quantity": "the top above the free molecule, in eV", "methods_and_checks": ["Plane-wave PAW DFT. rev-vdW-DF2 made the structures and vibrations, from starts that learned potentials proposed, and r²SCAN+rVV10, optB88-vdW and RPBE are single points on those structures. optB88-vdW is close kin to rev-vdW-DF2, so their agreement shows little. RPBE has no dispersion, so it binds large fragments too weakly, to the slab and to each other. A star marks what is adsorbed. Energies are electronic, with no zero-point energy unless they say so. PET-MAD ran with D3 dispersion. A covered cell keeps its whole layer, and no barrier to getting through that is counted. Against 15 barriers of small molecules on Ru, Rh, Ir and NiAl, derived from measurements (three are those of functionals that match molecular beams, one of them RPBE), the mean absolute error was 0.41 eV (46% of the mean size) in rev-vdW-DF2, 0.50 (55%) in r²SCAN+rVV10, 0.35 (39%) in optB88-vdW and 0.16 (18%) in RPBE. On average rev-vdW-DF2 put the 7 from the gas 0.56 eV (77%) too low, the 5 splittings on the surface 0.29 eV (31%) too low and the 3 recombinations 0.28 eV (22%) too high. In rev-vdW-DF2, 29 differences between them of over 0.2 eV (0.87 on average) were 58% off, and 86% had the right sign. So rev-vdW-DF2 missed our pass mark (0.2 eV and 25%, with differences under 50% off and 85% right in sign). RPBE met it. Trends between faces are barely tested. No measured case had a halogen, a precursor or a large ligand, or was on Mo or a silicide. That check is of clean faces. Among spectators only two values were checked, water's binding among O on Ru and CO's barrier to burning among O on Rh (with 0.44 of a layer, against the measured 0.5), and the mean absolute error was 0.18 eV (20% of the mean size) in rev-vdW-DF2, 0.33 (37%) in r²SCAN+rVV10, 0.18 (21%) in optB88-vdW and 0.27 (30%) in RPBE. These are too few for a pass."], "members": [{"member": "none", "rev-vdW-DF2": -0.3, "r²SCAN+rVV10": -0.3, "optB88-vdW": -0.33, "RPBE": 0.06}, {"member": "Br*, 8 in the cell, or 6.4 a nm²", "note": "Its own record lists doubts. ", "r²SCAN+rVV10": 0.27, "optB88-vdW": 0.19, "RPBE": 1.07}]}]}